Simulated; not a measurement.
{"formula": "C4H7ClN2Na2O4S", "space_group": "Imma", "property": "Bader charges", "method": {"name": "r²SCAN+rVV10, with Bader's analysis of the density", "program": "our DFT code", "known_error": "In our tests on over 100 crystals, our DFT code's and VASP's mean charges of an element differed by 0.01 e in the median, and by about 0.3 e at most, in perchlorates, where our DFT code's match a calculation with all the electrons."}, "notes": ["Sites are numbered by element in the order of the structure's list, and are given only where an element's atoms differ by 0.05 e or more.", "A Bader charge is not an oxidation state: in a salt it's usually smaller, and in an alloy it also counts how the atoms share the space.", "Our own script averages the atoms' charges, and gives any maximum of the density on a bond between two like atoms of a non-metal or metalloid to those atoms.", "The remaining notes are on the crystal's structure and ground state.", "The gap in r²SCAN+rVV10 is typically 20 to 30% too narrow, by our tests."], "structure": {"cell": {"a": 6.419, "b": 16.696, "c": 8.745}, "sites": [["Na", "8g", 0.25, 0.0061, 0.25], ["C", "4e", 0, 0.25, 0.0371], ["C", "4e", 0, 0.25, 0.3585], ["C", "8h", 0, 0.1773, 0.279], ["O", "8h", 0, 0.0812, 0.6475], ["O", "8h", 0, 0.1078, 0.3363], ["N", "8h", 0, 0.1816, 0.1198], ["H", "4e", 0, 0.25, 0.4821], ["H", "8h", 0, 0.0964, 0.539], ["H", "8h", 0, 0.1307, 0.7064], ["H", "8h", 0, 0.1284, 0.0616], ["S", "4e", 0, 0.25, 0.8459], ["Cl", "4a", 0, 0, 0]], "relaxed_in": "r²SCAN+rVV10", "starting_structure": "a measured one from the Crystallography Open Database"}, "values": {"mean_charges_e": {"Na": 0.89, "C": 0.83, "O": -1.29, "N": -1.33, "H": 0.5, "S": -0.01, "Cl": -0.82}, "charges_of_unlike_sites_e": {"C1": 0.77, "C2": 0.0, "C3": 1.28, "H1": 0.08, "H2": 0.63, "H3": 0.59, "H4": 0.49}, "mean_basin_volumes_Å3": {"Na": 8.4, "C": 7.3, "O": 18.8, "N": 13.0, "H": 3.0, "S": 32.8, "Cl": 33.1}}, "ground_state": {"method": "r²SCAN+rVV10", "program": "our DFT code", "energy_above_hull_meV_per_atom": 73, "magnetic_order": "none"}, "run_times": {"this_property": ["Our DFT code, r²SCAN+rVV10 single point with Bader charges (42 atoms, 96 k-points): 24 s on 16 vCPUs (AMD EPYC)."]}}